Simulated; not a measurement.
{"film": "amorphous HfSiO₄", "gas": "Ar", "method": "Plane-wave PAW DFT in VASP 6.6.1, at Γ, in fixed periodic cells with one neutral molecule or atom of the gas. The learned potential PET-MAD-S 1.6, with D3, proposed the sites and paths, and chose the optimiser's steps. Any structure here was then relaxed on r²SCAN+rVV10's own forces, with a cutoff of 400 eV and VASP's standard PAW datasets for most non-metals. Those settings also gave the vibrations, and leave multiple bonds such as N₂'s about 1% too long. Energies are single points at those structures, with more accurate datasets and a cutoff of 600 eV, in r²SCAN+rVV10, rev-vdW-DF2, PBE0-D3(BJ) and r²SCAN. The last lacks long-range dispersion, and any of them may prefer another site or path than the first's. Spin is assumed to be absent. Energies have no zero-point or thermal term, unless they say so.", "cells": "The film is modelled by 6 periodic cells, with no surface, which were chosen from 8 for a low energy, a wide gap and few dangling bonds. First the learned potential PET-MAD-S 1.6 quenched them from the melt at a median of about 70 K/ps, with springs to keep hot anions from pairing. r²SCAN, in an earlier build of our DFT code, then aged each by keeping whichever of over 100 local disturbances lowered it, and r²SCAN+rVV10 relaxed it to zero stress. This case tried 5 of them, with their atoms relaxed again in VASP.", "check_against_measurements": "This case has no verdict of its own. r²SCAN+rVV10's medians, with zero-point energy, were compared with measurements by marks that were set beforehand. For He, Ne, H₂, O₂, Ar and N₂ in plain, melt-quenched amorphous SiO₂ they're 0.07 eV from silica glass's heats of solution on average, and five bind too strongly. That passes the mark of 0.1 eV, but is 64% of their mean size, so it shows little more than that they're small. SiO₂ of ordinary density that was built by bond switching does the same.", "known_errors": "These are in r²SCAN+rVV10, with percentages of the values' mean size. A case's cells scatter by 0.12 eV (33%) on average, as a standard deviation, so a median of five is itself rough. In cells of 22 films, nearly all of light elements, eight k-points, relaxing at the final settings, or single points in a second code (our DFT code) each moved the value by at most 0.006 eV (under 2%) on average, as did eight copies of the cell with one molecule, in the learned potential. A harder search from another seed found a site more than 0.05 eV lower in 1 of 30 cells, by 0.38 eV (57% of that one).", "film_alone": {"atoms_in_a_cell": {"Hf": 18, "O": 72, "Si": 18}, "density_g_per_cm3": 5.44, "median_gap_at_Γ_eV": {"r²SCAN+rVV10": 4.67, "rev-vdW-DF2": 4.16, "PBE0-D3(BJ)": 6.6, "r²SCAN": 4.69}}, "definitions": "A cell's energy of solution is that of moving one molecule or atom from the vacuum to the lowest site found in that cell, and is negative where it binds. The gas has to stay whole, with no new covalent bond, though it may bind to a metal's ion, and H₂O, NH₃, HF and H₂ to any cation. The potential relaxed it from dozens of starts in each cell, and r²SCAN+rVV10 from the lowest few of those. A real film also has rare sites that cells so small lack, which could hold the first of a gas more tightly. The gas's vibrations are harmonic, with the film held. One whose force constant is negative or under 0.05 eV/Å² is listed as soft, and is raised to that wherever it's used. The film's strain energy is that of its atoms as they stand, with the gas taken away, minus the relaxed film's. Two of the film's atoms count as bonded up to 0.33 Å beyond their covalent radii's sum, but not a metal to a metal, Si or Ge, nor two cations that only share an edge. A bond is listed as broken or made only if their distance also changes by more than 0.5 Å.", "cells_with_a_value": 5, "median_energy_of_solution_eV": {"r²SCAN+rVV10": -0.25, "rev-vdW-DF2": -0.17, "PBE0-D3(BJ)": -0.19, "r²SCAN": 0.01}, "methods_with_dispersion_agree": {"on_the_sign": true, "spread_eV": 0.08, "as_a_percent_of_r²SCAN+rVV10's": 32}, "r²SCAN+rVV10's_median_with_the_gas's_zero-point_energy_eV": -0.24, "by_cell": {"cell 1": {"energy_above_the_free_gas_eV": {"r²SCAN+rVV10": 0.03, "rev-vdW-DF2": 0.13, "PBE0-D3(BJ)": 0.09, "r²SCAN": 0.29}, "r²SCAN+rVV10": {"zero-point_energy_above_the_free_gas's_eV": 0.02, "gas's_wavenumbers_per_cm": [70, 90, 170], "nearest_contacts_Å": "Ar···O 2.77, Ar···O 2.86, Ar···O 2.90, Ar···O 3.11, Ar···O 3.17, Ar···O 3.26", "gas's_Bader_charge": 0.0, "from_its_centre_to_the_untouched_film's_nearest_atom_Å": 2.63, "film's_largest_move_Å": "O 0.16", "film's_strain_energy_eV": 0.06, "film's_bonds_changed": "none", "film's_atoms_within_4_Å_of_that_centre": "O -0.05 -0.69 -2.69; O 0.28 1.95 2.08; O -1.89 -1.15 1.87; O 1.96 -1.80 -1.61; O 2.76 0.11 1.56; O -1.32 2.98 0.08; O 0.77 -0.87 3.07; O 2.85 1.51 -0.68; Si -1.08 2.72 1.66; O -1.94 1.23 -2.62; O 2.09 -2.67 1.03; Si -1.31 -0.04 -3.40; Si 1.24 -1.59 -3.06; O -2.70 -2.48 -0.34; Si 2.26 -2.96 -0.55; Si 3.49 1.34 0.81; Si 2.28 -0.30 3.05; O -2.37 2.01 2.31; Si -2.72 -2.46 1.30"}}, "cell 2": {"energy_above_the_free_gas_eV": {"r²SCAN+rVV10": -0.02, "rev-vdW-DF2": 0.13, "PBE0-D3(BJ)": 0.05, "r²SCAN": 0.23}, "r²SCAN+rVV10": {"zero-point_energy_above_the_free_gas's_eV": 0.02, "gas's_wavenumbers_per_cm": [70, 130, 150], "nearest_contacts_Å": "Ar···O 2.81, Ar···O 2.86, Ar···O 2.96, Ar···O 3.06, Ar···Hf 3.15, Ar···O 3.16", "gas's_Bader_charge": 0.0, "from_its_centre_to_the_untouched_film's_nearest_atom_Å": 2.76, "film's_largest_move_Å": "O 0.10", "film's_strain_energy_eV": 0.05, "film's_bonds_changed": "none", "film's_atoms_within_4_Å_of_that_centre": "O -1.65 0.53 -2.21; O -0.57 0.36 2.78; O 1.52 -2.51 -0.42; O 3.00 -0.35 -0.47; Hf -2.43 0.94 1.77; O -1.30 2.53 1.37; O 2.23 2.02 -1.17; O -2.40 -1.14 1.95; Si 2.75 0.58 -1.78; O 1.74 -0.06 -2.84; O -3.45 0.71 0.13; Si 3.02 -1.92 -0.12; O -0.74 -3.59 0.75; Hf -3.42 -0.19 -1.58; O -3.09 -2.12 -0.82; Si 0.75 -3.80 0.13; O -0.37 3.91 -0.68"}}, "cell 3": {"energy_above_the_free_gas_eV": {"r²SCAN+rVV10": -0.25, "rev-vdW-DF2": -0.17, "PBE0-D3(BJ)": -0.19, "r²SCAN": 0.01}, "r²SCAN+rVV10": {"zero-point_energy_above_the_free_gas's_eV": 0.02, "gas's_wavenumbers_per_cm": [50, 90, 100], "nearest_contacts_Å": "Ar···O 3.07, Ar···O 3.12, Ar···O 3.17, Ar···O 3.18, Ar···O 3.21, Ar···O 3.35", "gas's_Bader_charge": -0.01, "from_its_centre_to_the_untouched_film's_nearest_atom_Å": 3.01, "film's_largest_move_Å": "O 0.06", "film's_strain_energy_eV": 0.01, "film's_bonds_changed": "none", "film's_atoms_within_4_Å_of_that_centre": "O 0.34 0.37 -3.03; O 2.80 1.23 0.62; O -1.70 1.67 2.09; O -0.16 -2.96 -1.14; O -1.10 -1.07 2.82; O -2.62 -1.95 0.77; Si -1.30 3.00 1.30; O 0.27 3.35 1.10; Si -1.73 -2.32 2.05; O 0.43 2.87 -2.14; O -0.52 -3.26 1.51; O 1.56 1.77 2.76; O 1.82 -0.84 3.19; O 2.18 -1.45 -2.76; O -3.74 0.55 -0.76; Hf -3.50 -1.42 -0.85; Si -0.02 1.92 -3.38; Si 0.93 -0.99 -3.67; O -2.38 -2.11 -2.28; Si 3.79 0.96 -0.63; O 3.84 -0.70 -0.81; Si -1.03 -2.93 -2.51"}}, "cell 4": {"energy_above_the_free_gas_eV": {"r²SCAN+rVV10": -0.32, "rev-vdW-DF2": -0.27, "PBE0-D3(BJ)": -0.28, "r²SCAN": -0.1}, "r²SCAN+rVV10": {"zero-point_energy_above_the_free_gas's_eV": 0.01, "gas's_wavenumbers_per_cm": [30, 60, 60], "nearest_contacts_Å": "Ar···O 3.37, Ar···O 3.38, Ar···O 3.43, Ar···O 3.49, Ar···O 3.51, Ar···O 3.53", "gas's_Bader_charge": -0.01, "from_its_centre_to_the_untouched_film's_nearest_atom_Å": 3.32, "film's_largest_move_Å": "O 0.05", "film's_strain_energy_eV": 0.0, "film's_bonds_changed": "none", "film's_atoms_within_4_Å_of_that_centre": "O 0.10 -2.58 2.17; O 0.88 3.26 -0.14; O 3.21 0.93 -0.77; O -1.29 -2.20 -2.38; O -3.09 0.70 -1.51; O -1.24 1.21 -3.08; O -3.44 -1.25 0.23; O 1.30 -0.60 3.41; O 3.08 -1.93 0.88; O -1.50 3.29 0.99; Si 0.02 -1.58 3.43; Hf -2.30 -0.61 -3.01; Si -3.95 0.22 -0.19; O 1.38 0.84 -3.62; Hf 1.74 -3.30 1.38"}}, "cell 5": {"energy_above_the_free_gas_eV": {"r²SCAN+rVV10": -0.35, "rev-vdW-DF2": -0.29, "PBE0-D3(BJ)": -0.3, "r²SCAN": -0.12}, "r²SCAN+rVV10": {"zero-point_energy_above_the_free_gas's_eV": 0.01, "gas's_wavenumbers_per_cm": [30, 50, 80], "nearest_contacts_Å": "Ar···O 3.27, Ar···O 3.36, Ar···O 3.37, Ar···O 3.39, Ar···O 3.40, Ar···Hf 3.56", "gas's_Bader_charge": 0.0, "from_its_centre_to_the_untouched_film's_nearest_atom_Å": 3.23, "film's_largest_move_Å": "O 0.05", "film's_strain_energy_eV": 0.01, "film's_bonds_changed": "none", "film's_atoms_within_4_Å_of_that_centre": "O -1.14 -3.06 0.24; O 1.72 2.87 0.28; O 1.68 1.49 -2.51; O -2.78 0.13 1.94; O -0.76 1.12 -3.12; Hf -2.10 -0.27 -2.86; O -1.17 -2.14 -2.63; O 2.85 1.11 1.89; O -3.23 -1.13 -1.17; O 1.23 -3.12 1.56; Si 0.35 -3.68 0.35; Si 3.09 2.08 0.63; O 3.54 1.22 -0.67; Si 3.16 0.92 -2.21"}}}, "run_times": ["r²SCAN+rVV10 relaxation and vibrations of the free gas, in VASP (1 atoms): 98 s on 16 vCPUs (Intel Xeon).", "single points in r²SCAN+rVV10, then rev-vdW-DF2, then r²SCAN, then PBE0-D3(BJ), in VASP, 16 runs (1 to 109 atoms): 177 to 2,904 s each on 16 vCPUs (AMD EPYC, Intel Xeon).", "r²SCAN+rVV10 relaxation of the film alone, in VASP, 10 runs (108 atoms): 361 to 2,227 s each on 16 vCPUs (AMD EPYC, Intel Xeon).", "the search for sites and paths with the learned potential PET-MAD-S 1.6, 5 runs (109 atoms): 728 to 2,368 s each on 16 vCPUs (AMD EPYC, Intel Xeon).", "r²SCAN+rVV10 relaxation of the gas at a site, in VASP, 11 runs (109 atoms): 197 to 733 s each on 16 vCPUs (AMD EPYC, Intel Xeon).", "r²SCAN+rVV10 search for the saddle at a top, in VASP, 12 runs (109 atoms): 467 to 1,063 s each on 16 vCPUs (AMD EPYC, Intel Xeon).", "r²SCAN+rVV10 relaxations from both sides of the highest top, in VASP, 5 runs (109 atoms): 1,272 to 4,646 s each on 16 vCPUs (AMD EPYC, Intel Xeon).", "single points in r²SCAN+rVV10, in VASP, 10 runs (108 atoms): 307 to 516 s each on 16 vCPUs (AMD EPYC, Intel Xeon).", "r²SCAN+rVV10 vibrations of the gas in the held film, in VASP, 10 runs (109 atoms): 485 to 835 s each on 16 vCPUs (AMD EPYC, Intel Xeon)."]}